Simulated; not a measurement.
{"material": "amorphous SiO₂/largely crystalline HfO₂ with an oxide layer of 75% Mg and 25% V", "family": "dipole layers between amorphous silica and largely crystalline hafnia", "design": {"dopant": "V", "codopant": "Mg", "share": 75}, "added_cations_1e14_per_cm2": {"Mg": 5.44, "V": 1.81}, "method": "Learned potentials made this structure. NEP89 quenched the two films, and PET-MAD relaxed them, and then, with every mass set to 25 u, melted the middle of the stack at 5000 K, held it at 3200 K for 4.5 ps, cooled it to 1400 K in 9 ps and then to 100 K, and relaxed it. r²SCAN at 500 eV (PAW, Γ point, dipole correction) then relaxed it for up to 12 steps, towards 0.12 eV/Å. Atoms tagged 0 stayed where the potentials put them, and those tagged 2 moved as one body. The undoped stacks' and crystalline oxides' values were calculated beforehand in the DFT code, with the same PAW files. A threshold shift is the vacuum step of a blank, which is the same stack with a layer of HfO₂, less this stack's.", "check_against_measurements": "This method missed its check: for six elements, differences between mean shifts were 0.32 V off, where 0.25 was allowed and predicting no change gives 0.44. That supports a large change's direction, and not its size. The other quantities are unchecked. No measured shift was compared for V.", "limits": "There is no silicon channel, gate metal or fixed charge, and the layer was put at the interface by hand. The potentials have no explicit long-range electrostatics. PET-MAD's energies favour large dipoles more than r²SCAN's do, so it probably exaggerates differences between layers. The slab's free faces can set its gap. The melt's height is fixed by an assumed volume for each oxide, which the added thickness mostly repeats.", "note": "This is one small glass. Its step scatters from glass to glass by 0.6 to 1.2 V, depending on the layer, so only the mean of many is a prediction. A state's shares are as the DFT code divides it among the atoms, and another division would give other shares.", "zero_of_the_shifts": "The blank only adds HfO₂ to HfO₂, which should shift nothing, yet its vacuum step lies 0.26 ± 0.05 V from that of the stack with no layer, for an unknown cause. So the zero of these shifts is unsure by about that much, and those from the blank were mostly more negative than the measured ones.", "threshold_shift_of_all_cells_V": {"mean": -0.298, "standard_error": 0.081, "cells": 127, "mean_from_the_stack_with_no_layer": -0.029}, "r2SCAN": {"vacuum_step_hafnia_less_silica_eV": -0.102, "slab_gap_eV": 2.18, "highest_filled_state_shares": {"Si": 0.0, "O": 0.94, "Hf": 0.05, "Mg": 0.0, "V": 0.0}, "lowest_empty_state_shares": {"Si": 0.0, "O": 0.28, "Hf": 0.01, "Mg": 0.01, "V": 0.69}, "threshold_shift_V": -1.525, "largest_force_left_eV_per_angstrom": 0.091, "dopants": {"Mg": {"effective_coordination_number": 4.27, "oxygen_bond_angstrom": 2.05, "share_of_its_oxygens_on_Si": 0.39, "share_of_its_oxygens_on_Hf": 0.61}, "V": {"effective_coordination_number": 3.44, "oxygen_bond_angstrom": 1.707, "share_of_its_oxygens_on_Si": 0.0, "share_of_its_oxygens_on_Hf": 0.5}}, "Si_O_Si_bridges": 43, "oxygens_on_one_Si": 10, "O_O_bonds": 0}, "structure_from_the_learned_potentials": {"cell_angstrom": [10.5, 10.5, 29.0], "elements": "Si Si O O Si O O Si O Si Si Si O O O O Si Si O O O O Si O O O O O Si O Si O O O O O Si O Si O Si O O O O O O O O O Si O Si Si Si Si O Si O O O O O Si Si O O O O O O Si O O O O O O Hf O O O O O Hf O O Hf O Hf O O Hf O O O Hf Hf O Hf Hf O O Hf O O O O Hf Hf O Hf Hf Hf O O O O Hf O O O O O O O Hf O Hf Hf O O Hf O O O O Hf Hf Hf O Hf O O Mg V O V O O Mg O Mg O Mg Mg O Mg O O O O O", "tags": "1001111011100101110100101010010110101001110001111110100011100001001110101122122121122222211111211212222112122221212111122211111121222121212111221111111111111111111", "positions_angstrom": [[9.057, 3.239, 11.908], [10.06, 7.42, 6.542], [2.42, 7.739, 7.68], [3.618, 8.134, 10.045], [0.529, 9.301, 14.581], [0.85, 3.342, 9.888], [6.491, 5.094, 10.731], [6.4, 3.985, 7.088], [5.607, 7.53, 11.62], [5.366, 0.548, 14.87], [6.704, 1.66, 12.482], [7.18, 6.887, 6.236], [9.618, 8.591, 7.594], [3.862, 7.177, 14.386], [2.889, 2.609, 8.604], [0.986, 9.422, 10.368], [1.26, 2.61, 11.283], [7.747, 4.619, 9.795], [6.654, 5.325, 6.146], [9.653, 4.74, 12.235], [2.307, 5.9, 5.885], [6.117, 7.909, 5.505], [6.351, 6.138, 11.992], [0.992, 3.598, 7.078], [4.038, 4.252, 10.227], [8.722, 7.001, 5.676], [10.204, 7.354, 11.427], [6.251, 1.048, 8.652], [8.091, 9.01, 7.958], [5.495, 5.32, 13.076], [3.432, 8.661, 8.53], [2.088, 1.182, 10.894], [4.079, 1.517, 14.491], [0.709, 1.144, 8.526], [8.423, 3.288, 10.418], [4.889, 4.062, 7.658], [9.178, 6.156, 11.542], [2.571, 5.163, 8.359], [4.986, 8.916, 6.13], [3.853, 9.332, 12.505], [1.623, 0.185, 9.546], [0.308, 9.453, 12.939], [0.806, 8.001, 5.638], [0.138, 6.085, 7.303], [6.625, 2.439, 6.507], [6.52, 0.642, 13.731], [7.341, 0.895, 11.192], [7.862, 6.578, 12.41], [10.34, 2.25, 11.993], [8.8, 5.835, 9.993], [4.634, 8.697, 11.165], [2.778, 10.134, 8.523], [0.767, 8.504, 11.722], [1.266, 2.675, 8.413], [3.678, 4.028, 8.724], [6.469, 0.862, 7.027], [3.067, 4.068, 15.078], [3.029, 8.184, 13.49], [5.214, 2.182, 12.109], [7.447, 4.266, 8.288], [7.717, 10.283, 6.971], [4.834, 8.659, 7.736], [3.55, 8.438, 5.443], [6.696, 0.141, 9.931], [1.484, 5.181, 7.133], [7.299, 7.582, 7.721], [2.21, 3.301, 12.452], [7.761, 9.503, 9.464], [8.6, 1.419, 15.715], [5.354, 0.035, 6.102], [5.33, 9.99, 10.53], [2.321, 7.546, 6.066], [2.698, 9.484, 17.71], [10.067, 8.176, 15.274], [3.64, 4.347, 23.506], [6.085, 7.841, 23.553], [10.264, 0.893, 19.655], [6.405, 6.09, 21.741], [7.522, 0.842, 22.021], [2.948, 4.341, 19.786], [3.684, 6.086, 21.545], [7.879, 9.705, 17.786], [2.461, 7.865, 19.906], [8.939, 9.589, 21.544], [7.523, 4.341, 22.027], [8.893, 7.842, 23.502], [3.639, 0.842, 23.496], [2.274, 7.839, 22.023], [6.08, 0.837, 23.546], [4.283, 2.797, 16.267], [5.038, 0.794, 19.536], [2.863, 2.172, 17.547], [9.206, 9.656, 19.471], [7.72, 0.747, 19.913], [8.887, 0.844, 23.498], [0.353, 0.162, 15.34], [1.199, 7.948, 18.266], [10.187, 6.089, 23.13], [10.31, 7.857, 19.766], [2.274, 4.341, 22.027], [4.938, 9.587, 23.125], [6.404, 2.592, 21.739], [1.159, 9.59, 21.743], [6.872, 4.366, 17.794], [4.892, 9.563, 15.029], [6.084, 4.336, 23.557], [7.941, 6.181, 17.774], [8.932, 2.595, 21.545], [4.936, 6.088, 23.133], [2.27, 0.841, 22.025], [3.683, 2.597, 21.546], [9.313, 6.039, 19.374], [7.525, 7.839, 22.026], [3.681, 2.456, 19.405], [1.155, 6.089, 21.736], [0.067, 9.589, 17.876], [4.983, 7.864, 19.708], [5.285, 9.405, 17.791], [9.291, 2.653, 19.452], [8.891, 4.347, 23.503], [3.687, 9.587, 21.54], [1.154, 2.59, 21.736], [5.671, 4.269, 16.064], [2.17, 8.919, 14.668], [0.116, 6.401, 17.687], [10.314, 4.329, 19.547], [4.012, 8.379, 16.369], [7.771, 7.876, 19.862], [10.186, 9.589, 23.132], [3.758, 6.183, 19.376], [0.835, 7.837, 23.553], [0.83, 0.841, 23.554], [4.936, 2.59, 23.132], [5.546, 5.683, 18.661], [0.834, 4.337, 23.553], [7.758, 4.368, 19.793], [3.643, 7.84, 23.495], [3.89, 9.602, 19.413], [10.185, 2.59, 23.13], [6.463, 7.637, 18.304], [7.8, 2.499, 17.986], [6.573, 0.812, 18.224], [6.41, 9.588, 21.733], [8.933, 6.092, 21.544], [3.614, 1.079, 12.564], [9.608, 2.666, 16.092], [5.603, 7.191, 16.433], [1.588, 4.027, 14.219], [2.509, 0.79, 19.853], [8.886, 4.24, 16.144], [1.273, 0.774, 18.109], [5.248, 2.972, 18.208], [9.308, 10.021, 16.37], [3.001, 6.891, 17.577], [4.516, 3.983, 11.957], [9.898, 6.19, 15.912], [0.515, 2.904, 14.859], [5.141, 5.818, 14.998], [2.048, 7.644, 12.306], [10.447, 2.309, 17.53], [5.758, 1.268, 16.279], [7.834, 2.783, 12.873], [0.834, 5.457, 14.492]]}, "structure_after_r2SCAN": {"cell_angstrom": [10.5, 10.5, 29.0], "elements": "Si Si O O Si O O Si O Si Si Si O O O O Si Si O O O O Si O O O O O Si O Si O O O O O Si O Si O Si O O O O O O O O O Si O Si Si Si Si O Si O O O O O Si Si O O O O O O Si O O O O O O Hf O O O O O Hf O O Hf O Hf O O Hf O O O Hf Hf O Hf Hf O O Hf O O O O Hf Hf O Hf Hf Hf O O O O Hf O O O O O O O Hf O Hf Hf O O Hf O O O O Hf Hf Hf O Hf O O Mg V O V O O Mg O Mg O Mg Mg O Mg O O O O O", "tags": "1001111011100101110100101010010110101001110001111110100011100001001110101122122121122222211111211212222112122221212111122211111121222121212111221111111111111111111", "positions_angstrom": [[9.072, 3.282, 11.903], [10.06, 7.42, 6.542], [2.42, 7.739, 7.68], [3.659, 8.131, 10.026], [0.651, 9.334, 14.541], [0.847, 3.348, 9.872], [6.499, 5.211, 10.596], [6.4, 3.985, 7.088], [5.63, 7.558, 11.621], [5.424, 0.511, 14.718], [6.73, 1.712, 12.399], [7.18, 6.887, 6.236], [9.618, 8.591, 7.594], [3.937, 7.132, 14.243], [2.889, 2.609, 8.604], [0.992, 9.398, 10.317], [1.247, 2.607, 11.268], [7.787, 4.68, 9.767], [6.654, 5.325, 6.146], [9.704, 4.769, 12.218], [2.307, 5.9, 5.885], [6.117, 7.909, 5.505], [6.359, 6.144, 11.924], [0.992, 3.598, 7.078], [4.05, 4.264, 10.218], [8.722, 7.001, 5.676], [10.172, 7.43, 11.49], [6.251, 1.048, 8.652], [8.091, 9.01, 7.958], [5.525, 5.283, 12.98], [3.432, 8.661, 8.53], [2.074, 1.179, 10.864], [4.138, 1.486, 14.359], [0.709, 1.144, 8.526], [8.441, 3.355, 10.415], [4.889, 4.062, 7.658], [9.204, 6.184, 11.536], [2.571, 5.163, 8.359], [4.986, 8.916, 6.13], [3.831, 9.347, 12.436], [1.617, 0.182, 9.535], [0.475, 9.548, 12.9], [0.806, 8.001, 5.638], [0.138, 6.085, 7.303], [6.625, 2.439, 6.507], [6.558, 0.611, 13.567], [7.406, 0.969, 11.115], [7.863, 6.56, 12.382], [10.324, 2.252, 11.964], [8.87, 5.873, 9.971], [4.664, 8.714, 11.144], [2.778, 10.134, 8.523], [0.806, 8.525, 11.704], [1.266, 2.675, 8.413], [3.678, 4.028, 8.724], [6.469, 0.862, 7.027], [3.053, 3.996, 14.989], [3.068, 8.153, 13.412], [5.241, 2.221, 12.019], [7.447, 4.266, 8.288], [7.717, 10.283, 6.971], [4.834, 8.659, 7.736], [3.55, 8.438, 5.443], [6.728, 0.156, 9.923], [1.484, 5.181, 7.133], [7.299, 7.582, 7.721], [2.205, 3.302, 12.409], [7.78, 9.506, 9.459], [8.687, 1.327, 15.461], [5.354, 0.035, 6.102], [5.371, 10.011, 10.533], [2.321, 7.546, 6.066], [2.79, 9.456, 17.531], [10.102, 8.238, 15.149], [3.737, 4.335, 23.309], [6.182, 7.829, 23.356], [10.382, 0.872, 19.468], [6.502, 6.077, 21.544], [7.619, 0.829, 21.824], [3.102, 4.322, 19.573], [3.781, 6.074, 21.348], [7.964, 9.709, 17.616], [2.58, 7.843, 19.711], [9.036, 9.577, 21.348], [7.62, 4.328, 21.83], [8.99, 7.83, 23.305], [3.736, 0.83, 23.3], [2.371, 7.826, 21.826], [6.177, 0.825, 23.349], [4.372, 2.776, 16.099], [5.152, 0.767, 19.389], [2.991, 2.139, 17.378], [9.312, 9.639, 19.29], [7.834, 0.81, 19.694], [8.984, 0.831, 23.301], [0.547, 0.174, 15.347], [1.298, 7.914, 18.095], [10.284, 6.077, 22.933], [10.43, 7.832, 19.601], [2.371, 4.328, 21.83], [5.036, 9.575, 22.928], [6.501, 2.579, 21.542], [1.256, 9.578, 21.546], [7.02, 4.383, 17.557], [4.947, 9.529, 14.855], [6.181, 4.324, 23.36], [8.081, 6.232, 17.562], [9.03, 2.582, 21.348], [5.033, 6.076, 22.936], [2.367, 0.829, 21.829], [3.78, 2.585, 21.35], [9.432, 6.021, 19.201], [7.622, 7.827, 21.83], [3.818, 2.429, 19.226], [1.252, 6.077, 21.539], [0.152, 9.54, 17.713], [5.102, 7.859, 19.524], [5.382, 9.423, 17.622], [9.417, 2.625, 19.278], [8.988, 4.335, 23.306], [3.784, 9.575, 21.344], [1.25, 2.578, 21.539], [5.724, 4.261, 15.893], [2.251, 8.843, 14.64], [0.238, 6.354, 17.525], [10.427, 4.313, 19.411], [4.093, 8.359, 16.227], [7.888, 7.873, 19.673], [10.283, 9.577, 22.935], [3.896, 6.166, 19.189], [0.932, 7.825, 23.356], [0.927, 0.829, 23.358], [5.033, 2.578, 22.935], [5.678, 5.688, 18.441], [0.931, 4.325, 23.356], [7.869, 4.329, 19.534], [3.74, 7.828, 23.298], [3.981, 9.591, 19.245], [10.282, 2.578, 22.933], [6.578, 7.652, 18.122], [8.02, 2.478, 17.646], [6.636, 0.802, 18.047], [6.507, 9.576, 21.536], [9.03, 6.079, 21.348], [3.648, 1.074, 12.459], [9.434, 2.648, 16.1], [5.731, 7.219, 16.247], [1.533, 4.041, 14.193], [2.624, 0.774, 19.651], [8.768, 4.287, 16.005], [1.385, 0.737, 17.824], [5.436, 2.899, 18.035], [9.38, 9.991, 16.211], [3.125, 6.854, 17.391], [4.414, 3.985, 11.985], [9.842, 6.211, 15.829], [0.414, 2.988, 14.821], [5.256, 5.838, 14.882], [2.069, 7.619, 12.241], [10.537, 2.303, 17.352], [5.863, 1.241, 16.097], [7.832, 2.839, 12.847], [0.86, 5.516, 14.442]]}, "run_times": ["melt and quench of 2 cells with the learned potential PET-MAD, 64 runs (163 atoms): 3,228 to 6,364 s each on 4 vCPUs (AMD EPYC, Intel Xeon).", "r²SCAN relaxation, 128 runs (163 atoms): 107 to 753 s each on 16 vCPUs (AMD EPYC, Intel Xeon).", "HSE06 single point, 4 runs (163 atoms): 547 to 902 s each on 16 vCPUs (AMD EPYC, Intel Xeon)."]}